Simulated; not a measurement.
{"formula": "Sc2Hf2O7", "space_group": "C2/m", "property": "relaxed structure and formation energy", "method": {"name": "r²SCAN", "program": "dft", "known_error": "On oxides and halides in our tests, it missed measured formation enthalpies by 0.07 eV per atom and volumes by 1% on average. Its competing phases and elements may have used any of our builds. Put on one zero, their energies agreed within 0.13 meV per atom in nine of ten, but about one magnetic run in fifty ended in another state."}, "notes": ["A learned potential took the relaxation's first steps, and DFT finished it. No distortion of lower symmetry was looked for, except any that an order of spins or orbitals brings, so the crystal may be unstable against one.", "The values with spin–orbit coupling rest on a further run, with no atom moved. All the others leave it out.", "The hull is built from a list of measured and predicted phases of these elements, in the same method. Most of those were relaxed by a learned potential and then loosely by DFT, which in a few left the potential's cell as it was.", "In our tests the cohesive energies of 22 transition metals missed by 0.4 eV per atom on average, and a compound carries its elements' errors in proportion.", "A label such as O1 counts that element's sites, in the structure's order.", "The formation energy is relative to hcp Sc (ferromagnetic in r²SCAN, unlike the real metal; the moments lower that metal by about 40 meV per Sc atom), hcp Hf and O₂ molecules.", "Our list of phases has no other structure of this formula, so none was compared.", "The gap in r²SCAN is typically 20 to 30% too narrow, by our tests."], "values": {"formation_energy_eV_per_atom": -3.658, "energy_above_hull_meV_per_atom": 169, "cohesive_energy_eV_per_atom": 7.36, "band_gap_eV": 5.0, "gap_is_direct": false, "least_direct_gap_eV": 5.12, "density_g_per_cm3": 5.82, "volume_Å3_per_atom": 14.49, "magnetic_order": "none", "formation_energy_with_spin_orbit_eV_per_atom": -3.657, "band_gap_with_spin_orbit_eV": 5.0, "least_direct_gap_with_spin_orbit_eV": 5.11, "dimensions_of_bonding": 3, "is_polar": false, "nearest_neighbours_Å": {"Hf–O": 1.9, "Sc–O": 2.04}, "neighbours": {"Sc": "6 O (2 at 2.04, 2 at 2.19 and 2 at 2.26 Å)", "Hf": "5 O at 1.90 to 2.25 Å [HfO₅ trigonal bipyramid]", "O1": "2 Hf at 1.90 Å (180° apart)", "O2": "2 Hf at 2.05 and 2.25 Å and 2 Sc at 2.19 Å", "O3": "1 Hf at 1.96 Å and 2 Sc at 2.04 and 2.26 Å"}, "shortest_distances_of_other_pairs_Å": {"Hf–Hf": 3.21, "Sc–Hf": 3.37, "Sc–Sc": 3.39}, "lowest_mixture_of_other_formulas": [{"formula": "HfO2", "space_group": "P2_1/c", "share_of_atoms": 0.545, "formation_energy_eV_per_atom": -3.802, "structure_is_from": "the Materials Project"}, {"formula": "Sc2O3", "space_group": "Ia-3", "share_of_atoms": 0.455, "formation_energy_eV_per_atom": -3.857, "structure_is_from": "the Materials Project"}], "energy_above_that_mixture_meV_per_atom": 169}, "structure": {"cell": {"a": 6.655, "b": 8.94, "c": 5.448, "beta": 100.46}, "sites": [["Sc", "4g", 0, 0.3106, 0], ["Hf", "4i", 0.2584, 0, 0.3964], ["O", "2c", 0, 0, 0.5], ["O", "4i", 0.443, 0, 0.7411], ["O", "8j", 0.2284, 0.1831, 0.1952]], "relaxed_in": "r²SCAN", "before_relaxation": {"source": "a calculated one from the Alexandria database", "space_group": "C2/m", "cell": {"a": 6.676, "b": 9.066, "c": 5.485, "beta": 100.7}, "sites": [["Sc", "4g", 0, 0.3112, 0], ["Hf", "4i", 0.2577, 0, 0.3935], ["O", "2c", 0, 0, 0.5], ["O", "4i", 0.443, 0, 0.7387], ["O", "8j", 0.2262, 0.1816, 0.1929]]}}, "notes_on_the_results": {"notes": ["Through its 6 O, Sc shares edges with 3 Sc and 2 Hf, and corners with 4 Hf. Through its 5 O, Hf shares edges with 2 Sc and 1 Hf, and corners with 4 Sc and 1 Hf (Hf–O–Hf 180°).", "The relaxed crystal is itself among the listed phases, one built by analogy.", "No moments survive from a start with parallel spins.", "The band gap is indirect, from the zone-boundary point k = (0, 1, 0.5) to the zone-boundary point k = (0, 1, 0). The least direct gap lies at Γ. Here k is in the reciprocal axes of the conventional cell."]}, "run_times": {"relaxation_and_ground_state": ["The learned potential PET-MAD, first guess at the structure, which DFT may not use (11 atoms): 13 s on 4 vCPUs (AMD EPYC).", "r²SCAN single point, 3 runs (11 atoms): from 7 s (48 k-points) to 18 s (288 k-points) on 4 vCPUs (AMD EPYC), summing to 36 s.", "r²SCAN relaxation (11 atoms, 64 k-points, 6 steps): 16 s on 4 vCPUs (AMD EPYC).", "r²SCAN single point with band energies (11 atoms, 64 k-points, bands at 125 k-points): 9 s on 16 vCPUs (AMD EPYC).", "r²SCAN single point with band energies (11 atoms, 64 k-points, bands at 36 k-points): 10 s on 4 vCPUs (AMD EPYC).", "r²SCAN+SOC single point with band energies (11 atoms, 48 k-points, bands at 11 k-points): 10 s on 16 vCPUs (AMD EPYC).", "Together these used 10 vCPU-minutes."]}}